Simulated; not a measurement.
{"formula": "In2O3", "space_group": "Ia-3", "property": "point defect", "of": {"defect": "Br on O's site"}, "method": {"name": "HSE06 supercell at one k-point, with the atoms relaxed from where r²SCAN left them after a search in PBEsol, and corrected for its size, with r²SCAN's changes of energy in a larger supercell of 160 atoms", "program": "VASP 6.6.1, with our DFT code for the band gap and the permittivities, and pydefect 0.10.1 for the correction", "known_error": "This sort of defect wasn't checked systematically, but donors' levels deeper than 0.1 eV were 0.3 eV from measured ones on average, and anion vacancies' 0.5 eV; those tests had no larger supercell and no relaxation in the hybrid. This method failed a later check on impurities of many sorts, though it would have passed without the cases in Ge. It missed 11 of 52 measured levels, and we allowed at most a fifth. With each missed one put at a band edge, it was off by 17% of the gap on average, and a guess of mid-gap by 24%. That leaves out 54 more, which it hadn't settled or hadn't been run for. Of the 33 in hosts other than Ge it missed 2, and was off by 9%, against that guess's 24%."}, "notes": ["Only the nearest neighbours are listed, so longer bonds may be left out.", "The remaining notes are on the crystal's structure and ground state.", "The gap of an oxide of Zn, Cd, In or tetravalent Sn in r²SCAN is often half the real one."], "caution": "Some of these results are doubtful; see the notes after them.", "values": {"host_band_gap_eV": 2.6, "stable_charges": [1, 0], "further_charges_may_be_stable": true, "transition_levels": [{"charges": "+1/0", "above_valence_band_eV": 2.57, "below_conduction_band_eV": 0.03, "kind": "shallow donor"}]}, "structure": {"cell": {"a": 10.158}, "sites": [["In", "8a", 0, 0, 0], ["In", "24d", 0.2839, 0, 0.25], ["O", "48e", 0.0954, 0.1402, 0.6321]], "relaxed_in": "r²SCAN", "starting_structure": "a measured one from the Crystallography Open Database"}, "ground_state": {"method": "r²SCAN", "program": "our DFT code", "energy_above_hull_meV_per_atom": 0, "magnetic_order": "none"}, "notes_on_the_results": {"notes": ["Charges from +1 to −1 were calculated, in a supercell of 80 atoms whose images lie 10.2 Å apart. There, at one mean-value k-point, away from Γ, VASP relaxed 14 defect structures with PBEsol, and then, with r²SCAN, the best at each charge that the defect held. A relaxation stops, often at its first step in the second functional, once it is predicted to gain under 4 meV more in the first or 8 meV in the second, and that gain is counted. One that runs out of steps may have up to 50 meV left. The size correction (after Kumagai and Oba) uses a static permittivity of 10.5.", "VASP then relaxed the perfect cell and two of the defect's structures in HSE06, on the same lattice. The perfect cell's atoms hardly moved. The valence-band top is the perfect cell's highest level, moved by r²SCAN's step from its k-point to the true top, and the gap of 2.6 eV is HSE06's by our DFT code.", "With r²SCAN, VASP also relaxed the states that are stable or nearly so in a larger supercell, of 160 atoms whose images lie 14.4 Å apart, and corrected them likewise. That changed their energies by −0.03 eV at +1. HSE06 wasn't run in that cell, and its energies at those charges are given the same changes.", "As the Fermi level rises through the gap, the defect's charge goes from +1 to 0. (+1/0) is shallow: no deeper state of its electron was found, and a hydrogen-like model with a calculated band mass of 0.21 free-electron masses binds it by roughly 0.026 eV. No negative state was found to be stable in the gap.", "Counting from the valence-band top, the study from r²SCAN's energies, in the same gap, has (+1/0) shallow, about 0.026 eV from the conduction-band bottom by a hydrogen-like model.", "At a charge of +1, it has 4 In at 2.46 to 2.70 Å and 3 O at 2.72 to 2.98 Å, where O had 4 In at 2.14 to 2.22 Å and 2 O at 2.80 to 2.83 Å, and lies 0.4 Å off the site.", "In HSE06 some of the charge is in a band at a charge of 0, so that state is left out.", "The defect's own relaxation in HSE06 gained 0.01 eV at +1.", "At a charge of −1 the extra electrons spread widely from each of the search's usual starting structures that settled in PBEsol, whose conduction band lies too low. So four distorted starting structures were relaxed again at a k-point where that band lies 1.64 eV higher. None gave a settled structure with those electrons localised in the gap. A DX centre isn't ruled out.", "These further numbers aren't settled. A state at a charge of 0 isn't counted, since some of the charge is in a band. If it is counted, then by HSE06's own states, at +1 and 0, (+1/0) lies 0.67 eV inside the conduction band. The energy of so spread an electron depends on the cell. At its one k-point, the perfect crystal's lowest empty level lies 0.94 eV above the conduction-band bottom, and the electron gains up to 0.12 eV by exchange with itself.", "A shallow level's depth isn't the hybrid's own, since the model takes its mass and permittivity from the study in r²SCAN. HSE06 often makes so wide a gap too narrow, by a few tenths of an eV or, in the widest, by over 2 eV, so levels may lie further from one edge or both than is given, and one just inside the true gap may be missed.", "The functionals r²SCAN, HSE06 and DD-RSH-CAM agree that this defect can turn positive (a donor level), and that it is stable at a charge of +1 and 0. A level counts here however deep it is, and needn't dope the crystal. Further charges may be stable in each. The one level that can be compared is (+1/0): r²SCAN, HSE06 and DD-RSH-CAM make it shallow by the same hydrogen-like model, and differ by under 1% of the gap. These results aren't independent: each hybrid starts from r²SCAN's structures and spins and tries no other charge, and r²SCAN takes HSE06's band edges."]}, "run_times": {"this_property": ["Our DFT code, r²SCAN single point (40 atoms, 3×3×3 k-mesh): 7 s on 4 vCPUs (AMD EPYC).", "Our DFT code, HSE06 single point with band energies (40 atoms, 3×3×3 k-mesh, bands at 4 k-points): 1.7 min on 32 vCPUs (AMD EPYC).", "Our DFT code, r²SCAN single point with band energies (40 atoms, 32 k-points, bands at 4 k-points): 18 s on 4 vCPUs (AMD EPYC).", "Our DFT code, r²SCAN DFPT Γ-point phonons, permittivity and Born charges with their ground state (40 atoms, 3×3×3 k-mesh, further k-points of its own for the field's response): 2.6 min on 16 vCPUs (AMD EPYC).", "pydefect, finite-size charge corrections, 15 runs: 2 s each on 4 vCPUs, summing to 30 s.", "Its runs, timed or not, include those on the perfect crystal, and the semilocal search for the defect's structures."]}}